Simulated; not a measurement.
{"case": "In in place of Si at the interface of NiSi₂(111) on Si(111), type A", "method": "The results below are calculated by density functional theory, and not measured. Each follows the name of its functional. The learned potential PET-MAD relaxed 153 starting structures. From its lowest and displacements of the best, r²SCAN in our DFT code (PAW, 500 eV, Gaussian smearing of 0.1 eV) relaxed 17 to 0.02 eV/Å on a shifted 3×3 k-mesh, and gave the listed sites' values on 6×6. The slab has a dipole correction. Its two ends are held, at the distance that PET-MAD's relaxation or else the clean cell gave, unless r²SCAN's stress across it was over 0.3 GPa and so reset that. HSE06, also in our DFT code, ran on the whole cell at r²SCAN's structures. Its value is its difference from r²SCAN on 4×4, added to r²SCAN's. Taking that on 3×3 instead moves the energies and shifts that are given by up to 0.02 eV. For 2 of HSE06's sites our DFT code warned that a state with a gap or unpaired electrons might lie lower, which wasn't pursued. Band edges are the bulk crystal's in the same functional, placed in the cell by the potential at its atoms. For the lower density, only each region's lowest site, and any undistorted rival of a distorted one, were relaxed again by r²SCAN in a wider cell, with spin where they had it and values on 3×3. The meshes leave a change of under about 0.03 eV between the densities unresolved. A site has spin only where a moment is given. Nothing has spin–orbit coupling.", "check_against_measurements": "This method failed its check against measurements: r²SCAN missed 14 segregation and partition energies at silicides and germanides by 0.46 eV (root mean square), against 0.28 eV for guessing zero, though nearly all of those rest on one study each and about half weren't at equilibrium. Its shifts at the lowest site missed 22 measured changes in the effective barrier, mostly at unknown densities of dopant, by 0.26 eV, against 0.29 eV for guessing no change, and had the right sign for only 11 of the 15 that were 0.1 eV or more. No measurement tested the segregation energy from the semiconductor's interior, which site is lowest, the barriers themselves, or any value in HSE06 or at the lower density.", "numerical_checks": "In 24 cases at contacts, r²SCAN single points in VASP came within 0.08 eV of our DFT code's for one segregation energy each and any shift, and a finer k-mesh moved those by up to 0.04 eV. A longer search found no lower site for that energy but for a form of Se in Si that only a dense sheet can take. A slab thinner by a fifth moved four dopants' energies at one contact by up to 0.07 eV from the semiconductor's interior and 0.13 eV from the metal's.", "limits": "This is one ordered interface at 0 K, with one dopant atom in each cell. It has no steps, dislocations, vacancies, clusters or second phases, which can dominate a real sample, and nothing tests whether so much of the dopant would dissolve.", "interface": "Calculated figures here are r²SCAN's, unless another method is named. NiSi₂ (fluorite type, space group Fm-3m, with a = 5.39 Å before straining) is laid with its (111) face on Si(111), and its [1 0 −1] direction along the semiconductor's [1 0 −1]. The semiconductor has r²SCAN's own lattice, and the contact is strained to fit it, by +1.1% both along that direction and across it. That leaves it under a mean tension of 2.3 GPa, which a relaxed film lacks. That stress lowers a dopant's energy inside the contact by about 0.07 eV for each 5 Å³ that it adds, and does the opposite for one that shrinks the crystal. The Si ends in a plane of 4 Si. The next plane has 4 Si, and the one over it 4 Ni. The bonds from the semiconductor to the contact, up to 1.2 times the sum of the covalent radii, are 4 Si–Si of 2.34 Å. In type A the two crystals have the same orientation. Each Ni atom at the interface has seven Si neighbours. The slab has 29 Å of the semiconductor under 14 Å of the contact. The contact's far face is held on the strained crystal's sites, and is bare. Hydrogen closes every bond of the semiconductor's far face. The learned potential PET-MAD searched over where each crystal ends and how the two lie, with single atoms of Ni and Si added or removed, and r²SCAN relaxed 3 of its lowest structures. The lowest of those was taken. Short anneals with that potential then found no lower arrangement of the same atoms. The search may have missed a lower structure, and kept only abrupt ones, so any mixing or further reaction of the two crystals is left out. The structure wasn't compared with a measured one.", "definitions": "The segregation energy is that of the cell with In on the lowest site found at the interface, less that with it on the lowest found in one side's interior, both in place of Si. It is negative where the dopant prefers the interface, which reaches from about 4.5 Å under the boundary to 3.4 Å over it. The boundary is the height at which Si, below, meets NiSi₂. The energies in sites count from that lowest site at the interface. Every cell is neutral and has one dopant, so in an interior too the dopants form a sheet. Its carriers can pass to the other side, 1 to 2 nm away, so that reference isn't a bulk crystal's at a set Fermi level. The shift is the doped cell's barrier for electrons less the clean cell's, from the electrostatic potential at the deep atoms of each side, so that it includes any band bending in the first 1 to 2 nm. The barrier for holes changes by as much the other way. A barrier lies between the Fermi level and a band edge of bulk Si, and is negative where the Fermi level is in that band. In was also tried in place of Ni or as an interstitial, with DFT only where the potential put that near the lowest. Sites that replace different atoms are compared at the chemical potentials that the crystals Si and NiSi₂ set.", "dopant_density_in_1e14_per_cm2": 1.95, "segregation_energy_eV": {"from the interior of Si": {"r2SCAN": -0.77, "HSE06": -0.98}, "from the interior of NiSi₂": {"r2SCAN": -0.07, "HSE06": 0.04}}, "electron_barrier_shift_eV": {"r2SCAN": 0.04, "HSE06": 0.07}, "lowest_site_at_the_interface": {"relaxed_in": "r2SCAN", "place": "the first atomic layer of NiSi₂", "sort": "in place of Si", "height_over_the_boundary_A": 0.9, "neighbours": "4 Si at 2.48 to 2.82 Å and 3 Ni at 2.58 to 2.59 Å", "replaces_atom": 73}, "partition_energy_eV": {"inside NiSi₂ less inside Si": {"r2SCAN": -0.7, "HSE06": -1.02}}, "barriers_eV": {"r2SCAN": {"clean": {"for electrons": 0.53, "for holes": 0.25}, "doped": {"for electrons": 0.57, "for holes": 0.21}}, "HSE06": {"clean": {"for electrons": 0.71, "for holes": 0.44}, "doped": {"for electrons": 0.78, "for holes": 0.37}}}, "at_a_lower_density_in_r2SCAN": {"dopant_density_in_1e14_per_cm2": 0.49, "segregation_energy_eV": {"from the interior of Si": -0.82, "from the interior of NiSi₂": 0.02}, "electron_barrier_shift_eV": 0.01, "neighbours_at_the_interface": "4 Si at 2.47 to 2.80 Å and 3 Ni at 2.59 Å"}, "sites": [{"relaxed_in": "r2SCAN", "place": "the interior of Si", "sort": "in place of Si", "height_over_the_boundary_A": -14.6, "neighbours": "4 Si at 2.51 to 2.53 Å", "replaces_atom": 36, "counts_as_the_interface": false, "energy_eV": {"r2SCAN": 0.77, "HSE06": 0.98}, "raises_the_upper_ends_levels_against_the_lowers_by_eV": {"r2SCAN": -0.25}}, {"relaxed_in": "r2SCAN", "place": "the sixth atomic layer of Si", "sort": "in place of Si", "height_over_the_boundary_A": -8.3, "neighbours": "4 Si at 2.51 to 2.53 Å", "replaces_atom": 40, "counts_as_the_interface": false, "energy_eV": {"r2SCAN": 0.76}, "raises_the_upper_ends_levels_against_the_lowers_by_eV": {"r2SCAN": -0.22}}, {"relaxed_in": "r2SCAN", "place": "the third atomic layer of Si", "sort": "in place of Si", "height_over_the_boundary_A": -4.2, "neighbours": "4 Si at 2.51 to 2.53 Å", "replaces_atom": 70, "counts_as_the_interface": true, "energy_eV": {"r2SCAN": 0.71, "HSE06": 0.91}, "electron_barrier_shift_eV": {"r2SCAN": 0.05, "HSE06": 0.14}}, {"relaxed_in": "r2SCAN", "place": "the first atomic layer of Si", "sort": "in place of Si", "height_over_the_boundary_A": -1.2, "neighbours": "4 Si at 2.49 to 2.53 Å", "replaces_atom": 72, "counts_as_the_interface": true, "energy_eV": {"r2SCAN": 0.68}, "electron_barrier_shift_eV": {"r2SCAN": 0.0}}, {"relaxed_in": "r2SCAN", "place": "the first atomic layer of NiSi₂", "sort": "in place of Si", "height_over_the_boundary_A": 0.9, "neighbours": "4 Si at 2.48 to 2.82 Å and 3 Ni at 2.58 to 2.59 Å", "replaces_atom": 73, "counts_as_the_interface": true, "energy_eV": {"r2SCAN": 0.0, "HSE06": 0.0}, "electron_barrier_shift_eV": {"r2SCAN": 0.04, "HSE06": 0.07}}, {"relaxed_in": "r2SCAN", "place": "the third atomic layer of NiSi₂", "sort": "in place of Si", "height_over_the_boundary_A": 2.6, "neighbours": "4 Ni at 2.43 to 2.56 Å and 6 Si at 2.72 to 2.81 Å", "replaces_atom": 90, "counts_as_the_interface": true, "energy_eV": {"r2SCAN": 0.53}, "electron_barrier_shift_eV": {"r2SCAN": 0.03}}, {"relaxed_in": "r2SCAN", "place": "the interior of NiSi₂", "sort": "in place of Si", "height_over_the_boundary_A": 7.2, "neighbours": "4 Ni at 2.47 to 2.49 Å and 6 Si at 2.75 to 2.77 Å", "replaces_atom": 92, "counts_as_the_interface": false, "energy_eV": {"r2SCAN": 0.08}}, {"relaxed_in": "r2SCAN", "place": "the interior of NiSi₂", "sort": "in place of Si", "height_over_the_boundary_A": 8.8, "neighbours": "4 Ni at 2.47 to 2.48 Å and 6 Si at 2.74 to 2.77 Å", "replaces_atom": 115, "counts_as_the_interface": false, "energy_eV": {"r2SCAN": 0.07, "HSE06": -0.04}}], "change_in_an_electrons_potential_energy": {"about": "In r²SCAN, with the dopant on that lowest site: the median over the other atoms in slices of 4 Å, against the deep atoms of Si.", "height_over_the_boundary_A": [-30, -27, -22, -17, -14, -10, -6, -2, 2, 6, 10, 14], "eV": [0.0, 0.0, 0.0, 0.0, 0.0, 0.01, -0.02, -0.04, 0.13, -0.02, -0.04, -0.04]}, "structures": {"about": "Cartesian positions in Å, both relaxed in r²SCAN. The doped one has the lowest site at the interface, and began from PET-MAD's relaxed structure. Atoms count from 1.", "cell": [[7.6993, 0.0, 0.0], [-3.8496, 6.6678, 0.0], [0.0, 0.0, 59.6805]], "boundary_z": 38.21, "held_atoms": [1, 2, 8, 9, 15, 16, 22, 23, 29, 30, 31, 32, 117, 119, 120, 125, 127, 128, 133, 135, 136, 141, 143, 144], "clean": ["Si -1.917 3.330 7.995", "Si 0.008 4.442 8.755", "Si 0.009 4.441 11.109", "Si 1.934 5.553 11.896", "Si 1.935 5.552 14.252", "Si -3.840 6.664 15.038", "Si -3.839 6.663 17.395", "Si -3.842 6.665 7.995", "Si 1.932 1.108 8.755", "Si 1.934 1.107 11.109", "Si 3.859 2.219 11.896", "Si 3.860 2.219 14.252", "Si -1.915 3.330 15.038", "Si -1.914 3.330 17.395", "Si 1.932 3.331 7.995", "Si 3.857 4.442 8.754", "Si 3.859 4.441 11.109", "Si -1.916 5.553 11.896", "Si -1.915 5.552 14.252", "Si 0.010 6.664 15.038", "Si 0.011 6.664 17.395", "Si 0.008 6.664 7.995", "Si 5.782 1.108 8.755", "Si 5.784 1.107 11.109", "Si 0.009 2.219 11.896", "Si 0.010 2.218 14.252", "Si 1.935 3.330 15.038", "Si 1.936 3.330 17.395", "H -1.917 3.330 6.500", "H -3.842 6.665 6.500", "H 1.932 3.330 6.500", "H 0.008 6.664 6.500", "Si 1.935 1.107 18.181", "Si 1.936 1.107 20.538", "Si 3.861 2.218 21.324", "Si 3.862 2.218 23.681", "Si -1.913 3.329 24.467", "Si -1.912 3.329 26.825", "Si 0.013 4.441 27.611", "Si 0.014 4.440 29.968", "Si 1.938 5.552 30.753", "Si 0.011 4.441 18.181", "Si 0.012 4.441 20.538", "Si 1.936 5.552 21.324", "Si 1.937 5.552 23.681", "Si -3.837 6.663 24.467", "Si -3.837 6.663 26.825", "Si 1.937 1.107 27.610", "Si 1.939 1.106 29.968", "Si 3.863 2.218 30.753", "Si 5.785 1.107 18.181", "Si 5.786 1.107 20.538", "Si 0.011 2.218 21.324", "Si 0.012 2.218 23.681", "Si 1.937 3.329 24.467", "Si 1.938 3.329 26.825", "Si 3.862 4.441 27.610", "Si 3.863 4.440 29.968", "Si -1.912 5.552 30.753", "Si 3.860 4.441 18.181", "Si 3.861 4.441 20.538", "Si -1.914 5.552 21.324", "Si -1.912 5.552 23.681", "Si 0.012 6.663 24.467", "Si 0.013 6.663 26.825", "Si 5.787 1.107 27.610", "Si 5.788 1.106 29.968", "Si 0.013 2.218 30.753", "Si 1.939 5.551 33.111", "Si -3.836 6.663 33.896", "Si -3.832 6.661 36.256", "Si 1.942 1.105 37.035", "Si 1.973 1.087 39.379", "Si 3.864 2.217 33.111", "Si -1.912 3.329 33.896", "Si -1.907 3.327 36.256", "Si 0.017 4.439 37.035", "Si 0.048 4.421 39.379", "Si -1.911 5.551 33.111", "Si 0.013 6.663 33.896", "Si 0.018 6.661 36.256", "Si 5.791 1.105 37.035", "Si 5.822 1.087 39.379", "Si 0.014 2.218 33.111", "Si 1.938 3.329 33.896", "Si 1.943 3.327 36.256", "Si 3.866 4.439 37.035", "Ni -1.877 5.532 40.201", "Si -1.860 5.523 42.435", "Si 1.974 3.309 40.756", "Ni -3.786 6.634 43.185", "Si -3.802 6.644 45.497", "Si 0.060 4.414 43.909", "Ni 0.047 2.198 40.202", "Si 0.064 2.189 42.435", "Si 0.049 6.643 40.756", "Ni -1.861 3.300 43.185", "Si -1.877 3.310 45.497", "Si 1.985 1.080 43.909", "Ni 1.972 5.532 40.202", "Si 1.989 5.523 42.435", "Si -1.876 3.309 40.756", "Ni 0.064 6.634 43.185", "Si 0.048 6.644 45.497", "Si 3.910 4.414 43.909", "Ni 3.897 2.198 40.201", "Si 3.914 2.189 42.435", "Si -3.801 6.642 40.756", "Ni 1.989 3.301 43.185", "Si 1.973 3.310 45.497", "Si 5.835 1.080 43.909", "Si 3.898 4.421 39.379", "Ni 5.818 1.090 46.246", "Si 5.796 1.103 48.575", "Si -1.885 5.537 47.013", "Ni 3.867 2.217 49.332", "Si 3.862 2.220 51.662", "Si -3.835 6.663 50.129", "Ni 1.937 3.331 52.422", "Si 5.787 1.108 53.181", "Ni 3.893 4.424 46.246", "Si 3.871 4.437 48.575", "Si 0.040 2.203 47.013", "Ni 1.942 5.551 49.332", "Si 1.937 5.554 51.662", "Si -1.910 3.330 50.129", "Ni 0.012 6.665 52.422", "Si 3.862 4.442 53.181", "Ni 1.968 1.090 46.246", "Si 1.947 1.103 48.575", "Si 1.964 5.537 47.013", "Ni 0.017 2.217 49.332", "Si 0.013 2.220 51.662", "Si 0.015 6.663 50.129", "Ni -1.912 3.331 52.422", "Si 1.937 1.108 53.181", "Ni 0.044 4.424 46.246", "Si 0.022 4.437 48.575", "Si 3.889 2.203 47.013", "Ni -1.908 5.551 49.332", "Si -1.912 5.554 51.662", "Si 1.940 3.330 50.129", "Ni -3.837 6.665 52.422", "Si 0.012 4.442 53.181"], "doped": ["Si -1.917 3.330 7.761", "Si 0.008 4.442 8.520", "Si 0.012 4.440 10.877", "Si 1.937 5.551 11.665", "Si 1.940 5.550 14.023", "Si -3.835 6.661 14.811", "Si -3.832 6.660 17.170", "Si -3.842 6.665 7.761", "Si 1.932 1.108 8.520", "Si 1.937 1.106 10.877", "Si 3.862 2.217 11.665", "Si 3.865 2.216 14.024", "Si -1.910 3.327 14.812", "Si -1.907 3.326 17.172", "Si 1.932 3.331 7.761", "Si 3.857 4.442 8.520", "Si 3.862 4.440 10.877", "Si -1.913 5.551 11.665", "Si -1.910 5.549 14.024", "Si 0.015 6.661 14.811", "Si 0.018 6.660 17.170", "Si 0.008 6.664 7.761", "Si 5.782 1.108 8.520", "Si 5.786 1.106 10.877", "Si 0.012 2.217 11.665", "Si 0.015 2.216 14.024", "Si 1.940 3.327 14.811", "Si 1.943 3.326 17.170", "H -1.917 3.330 6.266", "H -3.842 6.665 6.266", "H 1.932 3.330 6.266", "H 0.008 6.664 6.266", "Si 1.943 1.103 17.956", "Si 1.946 1.102 20.314", "Si 3.870 2.212 21.104", "Si 3.872 2.210 23.462", "Si -1.901 3.323 24.241", "Si -1.898 3.322 26.595", "Si 0.021 4.430 27.394", "Si 0.020 4.426 29.751", "Si 1.954 5.543 30.492", "Si 0.018 4.437 17.959", "Si 0.022 4.436 20.318", "Si 1.946 5.547 21.109", "Si 1.949 5.545 23.469", "Si -3.824 6.657 24.256", "Si -3.822 6.657 26.616", "Si 1.951 1.099 27.413", "Si 1.954 1.098 29.778", "Si 3.882 2.210 30.563", "Si 5.792 1.103 17.959", "Si 5.796 1.101 20.318", "Si 0.022 2.212 21.104", "Si 0.026 2.210 23.462", "Si 1.949 3.321 24.256", "Si 1.951 3.320 26.617", "Si 3.882 4.430 27.394", "Si 3.889 4.426 29.752", "Si -1.895 5.540 30.563", "Si 3.867 4.437 17.959", "Si 3.870 4.436 20.318", "Si -1.904 5.548 21.104", "Si -1.901 5.547 23.462", "Si 0.023 6.657 24.255", "Si 0.025 6.657 26.616", "Si 5.801 1.106 27.394", "Si 5.804 1.108 29.751", "Si 0.026 2.211 30.562", "Si 1.958 5.540 32.830", "Si -3.847 6.635 33.674", "Si -3.861 6.621 36.033", "Si 1.962 1.093 36.529", "In 1.986 1.081 39.012", "Si 3.886 2.209 32.930", "Si -1.892 3.318 33.740", "Si -1.885 3.315 36.118", "Si 0.036 4.426 36.922", "Si 0.053 4.413 39.308", "Si -1.891 5.537 32.931", "Si 0.063 6.635 33.677", "Si 0.088 6.622 36.037", "Si 5.814 1.096 36.921", "Si 5.833 1.088 39.308", "Si 0.028 2.209 32.929", "Si 1.957 3.352 33.674", "Si 1.962 3.372 36.034", "Si 3.890 4.425 36.918", "Ni -1.868 5.458 40.205", "Si -1.865 5.525 42.420", "Si 1.981 3.319 40.724", "Ni -3.797 6.632 43.171", "Si -3.813 6.646 45.481", "Si 0.064 4.419 43.902", "Ni -0.003 2.229 40.203", "Si 0.062 2.193 42.420", "Si 0.073 6.631 40.720", "Ni -1.860 3.302 43.207", "Si -1.879 3.313 45.501", "Si 1.983 1.083 43.880", "Ni 1.983 5.527 40.139", "Si 1.984 5.529 42.382", "Si -1.863 3.303 40.780", "Ni 0.070 6.634 43.166", "Si 0.046 6.646 45.478", "Si 3.904 4.419 43.903", "Ni 3.969 2.232 40.205", "Si 3.911 2.196 42.420", "Si -3.804 6.636 40.724", "Ni 1.987 3.315 43.171", "Si 1.966 3.321 45.481", "Si 5.834 1.077 43.902", "Si 3.908 4.416 39.303", "Ni 5.812 1.089 46.246", "Si 5.795 1.101 48.575", "Si -1.887 5.542 47.007", "Ni 3.862 2.218 49.327", "Si 3.862 2.220 51.662", "Si -3.837 6.666 50.126", "Ni 1.937 3.331 52.422", "Si 5.787 1.108 53.181", "Ni 3.887 4.429 46.244", "Si 3.869 4.439 48.575", "Si 0.039 2.205 47.005", "Ni 1.941 5.552 49.334", "Si 1.937 5.554 51.662", "Si -1.913 3.332 50.124", "Ni 0.012 6.665 52.422", "Si 3.862 4.442 53.181", "Ni 1.963 1.094 46.223", "Si 1.943 1.106 48.564", "Si 1.964 5.539 47.014", "Ni 0.014 2.219 49.327", "Si 0.013 2.220 51.662", "Si 0.013 6.665 50.127", "Ni -1.912 3.331 52.422", "Si 1.937 1.108 53.181", "Ni 0.042 4.431 46.246", "Si 0.023 4.440 48.575", "Si 3.886 2.205 47.007", "Ni -1.910 5.555 49.327", "Si -1.912 5.554 51.662", "Si 1.937 3.331 50.126", "Ni -3.837 6.665 52.422", "Si 0.012 4.442 53.181"]}, "run_times": ["r²SCAN relaxation in our DFT code, 18 runs (144 atoms): 118 to 312 s each on 16 vCPUs (AMD EPYC).", "search of the dopant's sites with the learned potential PET-MAD (144 atoms): 549 s on 16 vCPUs (AMD EPYC).", "r²SCAN single point in our DFT code, 22 runs (144 atoms): 78 to 374 s each on 16 vCPUs (AMD EPYC).", "HSE06 single point in our DFT code, 10 runs (144 atoms): 189 to 387 s each on 32 vCPUs (AMD EPYC).", "r²SCAN relaxation in our DFT code, 4 runs (576 atoms): 519 to 1,130 s each on 60 vCPUs (AMD EPYC, Intel Xeon).", "r²SCAN single point in our DFT code, 4 runs (576 atoms): 704 to 927 s each on 60 vCPUs (Intel Xeon).", "r²SCAN band edges of a bulk crystal in our DFT code, 2 runs (2 atoms): 5 s each on 16 vCPUs (AMD EPYC).", "HSE06 band edges of a bulk crystal in our DFT code (2 atoms): 7 s on 16 vCPUs (AMD EPYC)."]}